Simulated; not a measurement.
{"formula": "MgSe2", "space_group": "C2/m", "property": "spin–orbit splittings at the band edges", "method": {"name": "r²SCAN with spin–orbit coupling", "program": "dft", "known_error": "In our tests on 11 semiconductors with no atom heavier than tellurium, r²SCAN's split-off energies were typically 5% under the measured ones (in Carrier and Wei, arXiv:cond-mat/0403409), while its gaps are usually too narrow, and its spin splittings have had only one test against measurement (Sakano et al., arXiv:1205.3005)."}, "notes": ["The bands, and so the gap, were made self-consistent with spin–orbit coupling, with no atom moved.", "The crystal has an inversion, which with time reversal keeps every level twofold, so no band's spins are split.", "Coordinates of k are in the reciprocal axes of the conventional cell."], "caution": "The crystal's structure or ground state is in some doubt; see the notes after the results.", "values": {"r²SCAN_gap_without_the_coupling_eV": 0.11, "r²SCAN_gap_with_the_coupling_eV": 0.1, "valence_top_at": "zone-boundary point k = (0, 0, 0.5)", "conduction_bottom_at": "zone-boundary point k = (0, 0, 0.5)", "valence_spin_splitting_meV": 0, "valence_spin_splitting_coefficient_α_eV_Å": 0, "conduction_spin_splitting_meV": 0, "conduction_spin_splitting_coefficient_α_eV_Å": 0}, "structure": {"cell": {"a": 6.886, "b": 4.328, "c": 5.425, "beta": 115.58}, "sites": [["Mg", "2a", 0, 0, 0], ["Se", "4i", 0.4385, 0, 0.2584]], "relaxed_in": "r²SCAN+rVV10", "starting_structure": "a calculated one from the Alexandria database"}, "ground_state": {"method": "r²SCAN+rVV10", "program": "dft", "energy_above_hull_meV_per_atom": 130, "magnetic_order": "none"}, "notes_on_the_results": {"notes": ["Without the coupling, neither edge is a threefold level that lies clear of the other bands, so no split-off energy is given.", "The remaining notes are on the crystal's structure and ground state.", "The crystal lies 130 meV per atom above another structure of this formula, one from the Materials Project in space group Pa-3.", "In r²SCAN+rVV10, a gap as narrow as this crystal's is often half the real one, or less."]}, "run_times": {"this_property": ["r²SCAN single point, 2 runs (3 atoms): 6 s (144 k-points) and 9 s (567 k-points) on 4 vCPUs (Intel Xeon).", "r²SCAN single point with band energies, 2 runs (3 atoms, 288 k-points): 7 s (bands at 19 k-points) and 14 s (bands at 449 k-points) on 4 vCPUs (Intel Xeon).", "r²SCAN+SOC single point with band energies (3 atoms, 192 k-points, with a search for the band edges over many further k-points): 16 s on 4 vCPUs (Intel Xeon).", "Together these used 3.5 vCPU-minutes."]}}